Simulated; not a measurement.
{"material": "amorphous Ti₆₁Sc₃₉ oxide", "family": "amorphous high-κ oxides", "design": {"base": "Ti", "second": "Sc", "second_percent": 39, "third": null, "third_percent": 0, "fourth": null, "fourth_percent": 0, "nitrogen": 0}, "nominal_atomic_percent": {"O": 64.35, "Sc": 13.9, "Ti": 21.75}, "method": "The learned potential PET-MAD-S 1.6 cooled 6 melts of about 101 atoms (starting temperature 2900 to 3500 K) at 64 to 200 K/ps, with its pressure corrected to DFT's, to 45% of their starting temperature, and then to 300 K in a few ps. r²SCAN+rVV10 then relaxed each glass's atoms and volume at 0 K. Springs kept the hot anions from pairing. So fast a quench leaves more disorder than a real glass has, and the composition may really crystallise or unmix. VASP then calculated the cells in r²SCAN+rVV10 at one k-point, without spin. A cell counts as relaxed if no force is over 0.15 eV/Å. A learned potential proposes how the ions follow a strain or a field, and directions in which it slides are pinned. That can leave one cell's modulus a fifth too high. The moduli are Voigt's averages, an upper bound. Neighbours are counted within 1.32 times the cation's usual distance to its three nearest anions, and their means are over the cations. The mean bond length averages each kind of bond's median. The formation energy is from the elements' crystals and molecules, whose runs had their own cutoff and k-meshes, with no correction. The electrons' responses are plain r²SCAN's. The spectrum is of independent electrons on a finer mesh, with the empty bands raised by HSE06's shift. Tauc's line is fitted where α is 30,000 to 200,000 per cm, and no gap is given where it ends well below the cells' lowest transitions. The index is at 633 nm, from ε∞ in a finite field, with that spectrum's dispersion.", "check_against_measurements": {"summary": "Against measurements on dense films and bulk glasses of oxides and oxynitrides, this method's mean error, and its root-mean-square error in a change, were: density 1% low and 5% (45 cases); Young's modulus 18% low and 21% (29 cases); index 1% high and 3% (34 cases); dielectric constant κ 3% low and 37% (76 cases); Tauc gap 13% low and 23% (31 cases, and 1 with no value). Over amorphous materials of all sorts, they were 1% high and 2% for 50 bond lengths, and 1% high and 13% for 53 coordination numbers. No formation energy or thermal conductivity was compared.", "properties": {"density": {"bar": "met", "least_change_taken_as_resolved": "12%"}, "Young's modulus": {"bar": "missed, with an error in a change of 21% (23% among films), against a bar of 11% and 64% for predicting no change", "least_change_taken_as_resolved": "26%"}, "refractive index": {"bar": "missed, with an error in a change of 4.1% among films, against a bar of 3.5% and 19% for predicting no change", "least_change_taken_as_resolved": "7%"}, "dielectric constant κ": {"bar": "missed, with an error in a change of 37% (45% among films), against a bar of 15% and 90% for predicting no change", "least_change_taken_as_resolved": "57%"}, "Tauc gap": {"bar": "missed, with an error in a change of 23%, against a bar of 9% and 39% for predicting no change", "least_change_taken_as_resolved": "26%"}, "mean bond length": {"bar": "missed, with an error in a change of 2.7% among films, against a bar of 2% and 22% for predicting no change", "least_change_taken_as_resolved": "4%"}, "mean coordination number": {"bar": "missed, with an error in a change of 13% (15% among films), against a bar of 10% and 69% for predicting no change", "least_change_taken_as_resolved": "17%"}}}, "density_g_per_cm3": {"mean": 3.953, "standard_error": 0.031, "cells": 6}, "youngs_modulus_gpa": {"mean": 133.064, "standard_error": 4.496, "cells": 6}, "refractive_index": {"mean": 2.317, "standard_error": 0.009, "cells": 4}, "static_dielectric_constant": {"mean": 26.823, "standard_error": 0.966, "cells": 4}, "tauc_gap_ev": {"mean": 4.206, "standard_error": 0.056, "cells": 4}, "mean_coordination": {"mean": 5.921, "standard_error": 0.023, "cells": 6}, "mean_bond_length_angstrom": {"mean": 2.018, "standard_error": 0.005, "cells": 6}, "formation_energy_ev_per_atom": {"mean": -3.502, "standard_error": 0.006, "cells": 6}, "reuss_lower_bound_on_youngs_modulus_gpa": 117.153, "neighbours": {"O": {"Sc": {"number": 1.372, "median_distance_angstrom": 2.126}, "Ti": {"number": 1.908, "median_distance_angstrom": 1.94}}, "Sc": {"O": {"number": 6.369, "median_distance_angstrom": 2.126}}, "Ti": {"O": {"number": 5.636, "median_distance_angstrom": 1.94}}}, "spectrum": {"note": "Near and below the gap it includes the defect states that so fast a quench leaves.", "photon_energy_ev": [3.2, 3.7, 4.2, 4.7, 5.2, 5.7, 6.2, 6.7, 7.2], "epsilon_2": [0.0, 0.0, 0.046, 0.978, 3.204, 5.209, 6.014, 5.993, 5.948]}, "notes_on_the_results": {"remarks": ["1 of the 6 melts showed Bragg peaks at first, and ended amorphous only when cooled again, faster.", "HSE06's highest filled and lowest empty levels at Γ, which may be a defect's, lie 4.28, 4.14, 3.96, 4.29 eV apart in the cells. It puts the six levels on each side of the gap 1.21 eV further apart, on average, than r²SCAN does.", "Tauc's line is fitted to the cells' mean r²SCAN spectrum of independent electrons, raised by that much, where α is 30,000 to 200,000 cm⁻¹. α first reaches 10,000 cm⁻¹ at 4.35 eV and 100,000 cm⁻¹ at 4.80 eV.", "The cells' own indices are 2.328, 2.305, 2.334, 2.299, and those cells' mean density is 3.997 g/cm³."]}, "run_times": ["melt and quench on the learned potential PET-MAD-S 1.6 (with VASP's single points, to correct its pressure), 6 runs (101 atoms): 3,259 to 14,993 s each on 4 vCPUs (AMD EPYC, Intel Xeon).", "r²SCAN+rVV10 relaxation in VASP, 6 runs (101 atoms): 520 to 1,389 s each on 16 vCPUs (AMD EPYC, Intel Xeon).", "r²SCAN response to a field in VASP, 4 runs (101 atoms): 1,087 to 2,638 s each on 16 vCPUs (AMD EPYC, Intel Xeon).", "r²SCAN+rVV10 force constants in VASP, 4 runs (101 atoms): 534 to 1,621 s each on 16 vCPUs (AMD EPYC, Intel Xeon).", "r²SCAN+rVV10 elastic constants in VASP, 6 runs (101 atoms): 1,358 to 3,531 s each on 16 vCPUs (AMD EPYC, Intel Xeon).", "HSE06 levels in VASP, 4 runs (101 atoms): 304 to 532 s each on 16 vCPUs (AMD EPYC, Intel Xeon).", "r²SCAN optical spectrum in VASP, 4 runs (101 atoms): 606 to 1,272 s each on 16 vCPUs (AMD EPYC, Intel Xeon)."]}